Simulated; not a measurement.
{"formula": "Nd3MnGaS7", "space_group": "P6_3", "property": "band gap", "method": {"name": "HSE06, without phonons or spin–orbit coupling", "program": "our DFT code", "known_error": "In our tests on eight chalcogenides of divalent manganese, HSE06 missed the measured gap by 0.3 eV on average, and was about 1 eV too narrow in the one oxide."}, "notes": ["HSE06's band edges were sought on its k-mesh, at points where the ground state's bands lie at or near their edges, and where its own levels pointed to a narrower gap. So a place that symmetry doesn't fix is usually taken from those bands, and is only rough.", "Real 4f levels can lie within the gap, and absorb light below it.", "Excitations within a partly filled d shell can absorb light far below this gap.", "Coordinates of k are in the reciprocal axes of the conventional cell.", "The remaining notes are on the crystal's structure and ground state.", "Nd is calculated as trivalent, with its 4f electrons held in the core, so their moment and levels are left out. Its PAW file is pslibrary's, regenerated with an added f projector that was set by agreement with VASP.", "r²SCAN can choose the wrong magnetic order, or give one to a crystal that really has none."], "structure": {"cell": {"a": 10.011, "c": 6.154}, "sites": [["Nd", "6c", 0.1483, 0.3772, 0], ["Mn", "2a", 0, 0, 0.3019], ["Ga", "2b", "1/3", "2/3", 0.4212], ["S", "2b", "1/3", "2/3", 0.7854], ["S", "6c", 0.0963, 0.2375, 0.5658], ["S", "6c", 0.0953, 0.5754, 0.2711]], "relaxed_in": "r²SCAN", "starting_structure": "a calculated one from the Materials Project"}, "values": {"band_gap_eV": 2.84, "gap_type": "indirect", "valence_top_at": "A", "conduction_bottom_at": "near k = (0.32, 0.3, 0.43)", "least_direct_gap_eV": 2.96, "least_direct_gap_at": "near k = (0.3, 0.07, 0.44)"}, "ground_state": {"method": "r²SCAN", "program": "our DFT code", "energy_above_hull_meV_per_atom": 0, "band_gap_eV": 1.9, "magnetic_order_without_4f_moments": "antiferromagnetic"}, "run_times": {"this_property": ["Our DFT code, HSE06 single point with band energies (24 atoms, 16 k-points, bands at 2 k-points, spin-polarised): 8.3 min on 16 vCPUs (AMD EPYC)."]}}